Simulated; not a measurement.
{"formula": "C9H15CoNO7P2", "space_group": "Cc", "property": "effective masses", "method": {"name": "r²SCAN+rVV10 without spin–orbit coupling or phonons, as the bare bands' conductivity masses, averaged over each edge's carriers at 300 K", "program": "The DFT code and BoltzTraP2 26.3.1"}, "notes": ["A carrier's mass is the harmonic mean over directions.", "The distance to the next band is the least at one k-point, among the states within 0.1 eV of the edge.", "The moments are held in their order, which a real crystal may have lost at 300 K. Another order, even of nearly the same energy, can halve or double a heavy mass.", "Values are capped at 50 mₑ. A heavier mass is only rough, and the interpolation's noise can make it far too light.", "Coordinates of k are in the reciprocal axes of the conventional cell.", "The remaining notes are on the crystal's structure and ground state.", "Without a U, the gap in r²SCAN+rVV10 of a compound with moments on an open d shell can be several times too narrow.", "r²SCAN+rVV10 can choose the wrong magnetic order, or give one to a crystal that really has none."], "caution": "Some of these results are doubtful; see the notes after them.", "values": {"electron_mass_mₑ": 38, "electron_masses_by_direction_mₑ": {"along c": 13, "normal to the bc plane": "over 50", "along b": "over 50"}, "electron_density_of_states_mass_mₑ": 13, "effective_density_of_conduction_states_at_300_K_per_cm3": 1.2e+21, "conduction_bottom_at": "zone-boundary point k = (0, 0, 0.5)", "distance_to_the_next_conduction_band_of_its_spin_eV": 1.07, "hole_mass_mₑ": "over 50", "hole_masses_by_direction_mₑ": {"along c": "over 50", "normal to the bc plane": "over 50", "along b": "over 50"}, "hole_density_of_states_mass_mₑ": 25, "effective_density_of_valence_states_at_300_K_per_cm3": 3.2e+21, "valence_top_at": "Γ", "distance_to_the_next_valence_band_of_its_spin_eV": 0.01}, "structure": {"cell": {"a": 8.457, "b": 26.072, "c": 6.16, "beta": 113.33}, "sites": [["N", "4a", 0.004, 0.1169, -0.0002], ["H", "4a", 0.0231, 0.2296, 0.7016], ["H", "4a", 0.0563, 0.1538, 0.3329], ["H", "4a", 0.0689, 0.3208, 0.8178], ["H", "4a", 0.0629, 0.4521, 0.2747], ["H", "4a", 0.0661, 0.4441, 0.0253], ["H", "4a", 0.1031, 0.405, 0.7124], ["H", "4a", 0.1336, 0.1358, 0.7836], ["H", "4a", 0.1581, 0.0942, 0.347], ["H", "4a", 0.2469, 0.1539, 0.0842], ["H", "4a", 0.2525, 0.3563, 0.3827], ["H", "4a", 0.2563, 0.0269, 0.6839], ["H", "4a", 0.293, 0.2949, 0.7001], ["H", "4a", 0.3428, 0.204, 0.8211], ["H", "4a", 0.3518, 0.3481, 0.1832], ["H", "4a", 0.475, 0.1451, 0.622], ["Co", "4a", 0.4023, 0.4606, 0.3501], ["C", "4a", 0.0101, 0.2954, 0.9036], ["C", "4a", 0.0386, 0.1154, 0.2539], ["C", "4a", 0.1657, 0.1243, 0.966], ["C", "4a", 0.357, 0.2697, 0.6201], ["C", "4a", 0.3708, 0.3442, 0.3682], ["C", "4a", 0.3827, 0.2183, 0.6852], ["C", "4a", 0.4082, 0.2893, 0.4468], ["C", "4a", 0.4577, 0.1855, 0.5754], ["C", "4a", 0.4856, 0.2561, 0.3402], ["P", "4a", 0.2852, 0.0636, 0.0151], ["P", "4a", 0.3762, 0.4214, 0.8063], ["O", "4a", 0.1378, 0.4436, 0.1951], ["O", "4a", 0.1643, 0.0217, 0.0285], ["O", "4a", 0.2106, 0.387, 0.711], ["O", "4a", 0.3305, 0.0544, 0.7921], ["O", "4a", 0.3488, 0.4699, 0.6553], ["O", "4a", 0.4366, 0.4317, 0.066], ["O", "4a", 0.4521, 0.0686, 0.229]], "relaxed_in": "r²SCAN+rVV10", "starting_structure": "a measured one from the Crystallography Open Database"}, "ground_state": {"method": "r²SCAN+rVV10", "program": "dft", "energy_above_hull_meV_per_atom": 136, "magnetic_order": "antiferromagnetic"}, "notes_on_the_results": {"notes": ["Electrons, whose edge lies at the zone-boundary point k = (0, 0, 0.5): 12.9 mₑ along c, 970 normal to the bc plane and over 100000 along b, with a harmonic mean of 38.3. Their density-of-states mass, with all bands and valleys, is 13.2 mₑ. At the edge's own wavevector, the next band of its spin lies 1.17 eV higher. Among the states within 0.1 eV of the edge, that vertical distance falls to about 1.07 eV.", "Holes, whose edge lies at Γ: 85 mₑ along c, 1600 normal to the bc plane and over 26000 along b, with a harmonic mean of 240. Their density-of-states mass, with all bands and valleys, is 25.2 mₑ. At the edge's own wavevector, the next band of its spin lies 0.08 eV lower. Among the states within 0.1 eV of the edge, that vertical distance falls to about 0.01 eV.", "HSE06 puts the conduction bottom at zone-boundary point k = (0, 1, 0.5), so the electrons' masses may differ from these.", "HSE06 puts the valence top at zone-boundary point k = (0, 1, 0), so the holes' masses may differ from these.", "The gap of these bands, 1.93 eV, is well under HSE06's, 5.02, but HSE06 can overstate the gaps of such compounds, so either may be the nearer."], "on_the_method": {"known_error": "We have no test on magnets or on bands as narrow as its electrons' and holes', whose masses depend strongly on the functional, and whose real carriers often hop as small polarons."}}, "run_times": {"this_property": ["r²SCAN+rVV10 single point with band energies, 5 runs (70 atoms, 72 k-points, spin-polarised): from 3.0 min (bands at 1 k-point) to 11 min (bands at 320 k-points) on 16 vCPUs (AMD EPYC), summing to 32 min.", "BoltzTraP2, band interpolation and Boltzmann transport (70 atoms, 6 bands, 42 irreducible k-points): 4 s on 4 vCPUs (AMD EPYC).", "Together these used 8.6 vCPU-hours."]}}